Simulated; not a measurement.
{"formula": "CrTiIrO6", "space_group": "P4_2nm", "property": "magnetic ordering temperature, exchange couplings and magnons", "method": {"name": "r²SCAN linear response, with a classical Monte Carlo", "program": "The DFT code and UppASD 6.0.2", "known_error": "On insulators it came within a fifth of the measured ordering temperature for 10 of 16 in our first test, but within a quarter for only 3 of 11 in a second, where it gave 0.5 to 5 times the measured one."}, "notes": ["The spins are turned slightly, with all the electrons free to relax, and the energy is mapped on E = −Σ J e·e over pairs of unit vectors, so a positive J favours parallel spins.", "The response is on a k-mesh of 486 points, with 192 empty bands and a smearing of 0.1 eV.", "The response leaves out the U with which the crystal was relaxed.", "The Curie–Weiss temperature is much rougher than an ordering temperature, and can have the wrong sign where couplings compete.", "An element's sites are numbered as they come in the structure.", "The values leave out spin–orbit coupling.", "The remaining notes are on the crystal's structure and ground state.", "The ground state's two gaps alone don't show whether spin–orbit coupling has inverted the bands.", "The magnetic orders were compared without spin–orbit coupling, which is strong on Ir, and can change which is lowest.", "r²SCAN+U can choose the wrong magnetic order, or give one to a crystal that really has none."], "caution": "The crystal's structure or ground state is in some doubt; see the notes after the results.", "values": {"curie_temperature_K": null}, "structure": {"cell": {"a": 4.54, "c": 9.039}, "sites": [["Cr", "2a", 0, 0, 0], ["Ti", "2a", 0, 0, 0.3332], ["Ir", "2a", 0, 0, 0.6645], ["O", "4c", 0.1975, 0.1975, 0.4954], ["O", "4c", 0.1937, 0.1937, 0.8331], ["O", "4c", 0.1981, 0.1981, 0.1653]], "relaxed_in": "r²SCAN+U (U = 1 eV on Cr and 1.4 eV on Ti)", "starting_structure": "a calculated one from the Alexandria database"}, "ground_state": {"method": "r²SCAN+U", "program": "dft", "energy_above_hull_meV_per_atom": 40, "magnetic_order": "ferrimagnetic"}, "notes_on_the_results": {"notes": ["Since this calculation closes the gap, none of the figures below is given as a value.", "In this calculation it is a metal, although the ground state has a gap, so what follows are a metal's couplings and may be far from the insulator's. Its spins are Cr 2.14 μB, within atomic spheres. The moments on Ir (0.64 μB), O1 (0.11 μB), O2 (0.11 μB) and O3 (0.11 μB) count as induced, and not as spins.", "The chief couplings in meV, each with the first atom's number of such neighbours: Cr–Cr +10.6 (4 at 4.54 Å), +6.8 (4 at 5.54 Å), +4.8 (4 at 5.54 Å), +4.6 (4 at 6.42 Å), −0.24 (8 at 8.48 Å), +0.12 (8 at 8.48 Å).", "All of one atom's couplings add up to: Cr +105 meV. The model fades them out between 7 and 14 Å, and each sum is of the faded ones, though the chief couplings are given whole.", "In the model this order is stable against every small turn, so no spiral, canting or other order lies lower.", "In a classical Monte Carlo (UppASD) it orders at 326 K, against 405 K in mean field. The Curie–Weiss temperature is +405 K.", "Magnons, by UppASD's linear spin-wave theory without anisotropy: their band is 131 meV wide, and the stiffness D of ħω = Dq² is 953 meV Å². That is an exchange stiffness A of 4.1 pJ/m. The stiffness is for the crystal's own net moment, which is 0.47 times the sum of the model's spins. With the two so far apart, neither stiffness is given as a value. The higher magnons would be broadened by the electrons' spin flips.", "The remaining notes are on the crystal's structure and ground state.", "The crystal has moments on Ir, which has no U, and in our tests on such compounds so narrow a gap in r²SCAN+U was typically a seventh of HSE06's."]}, "run_times": {"this_property": ["r²SCAN single point (18 atoms, 72 k-points, spin-polarised, light settings): 40 s on 4 vCPUs (Intel Xeon).", "r²SCAN single point with exchange couplings (18 atoms, 486 k-points, spin-polarised): 29 min on 16 vCPUs (Intel Xeon).", "UppASD, classical Heisenberg Monte Carlo temperature scan with the model's ground state and spin waves (2 spins and 142 couplings per cell, supercells of some thousands of spins): 15 s on 16 vCPUs (Intel Xeon).", "Together these used 7.7 vCPU-hours."]}}